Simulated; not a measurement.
{"step": "H2O* + O* → 2 OH*", "face": "β-Mo₂N(001)", "about": "Part of a network of reactions for the thermal atomic layer deposition of Mo2N on itself. The slab was cut from the crystal at rev-vdW-DF2's lattice (a = 4.244, c = 7.987 Å), and is 10.3 Å thick, with its lowest 67% of atoms held and Mo and N outermost. In rev-vdW-DF2 it had the lowest surface energy of 12 endings with the film's own formula, of 8 low-index faces that aren't polar, each in its smallest cell. In rev-vdW-DF2's tests of this slab with Cl, CO and an adatom, a finer k-mesh than the energies' moved an energy of adsorption by up to 0.03 eV (1.3%), a wider cell (where the site was the same) by 0.01 eV (0.4%), and more held layers by 0.01 eV (0.6%), where the percentages are of those energies' mean size. In rev-vdW-DF2 3.5% of the bulk crystal's phonon modes are imaginary, down to 125i cm⁻¹, so it may distort, though this slab didn't. By that functional's static energies this ending would take up more N wherever the film is stable, so a lone fragment here binds to a face that would probably be partly covered. Vibrations are taken on a rigid slab, so by the reduced mass the stretch of a bond to one of its N, other than H's, can be a quarter or more too low. The film is taken to be this form of the crystal, though it may grow in another, or be amorphous.", "method": "Plane-wave PAW DFT in our DFT code. rev-vdW-DF2 made the structures and vibrations, from starts that learned potentials proposed, and r²SCAN+rVV10, optB88-vdW and RPBE are single points on those structures. optB88-vdW is close kin to rev-vdW-DF2, so their agreement shows little, and RPBE has no dispersion, so it binds large fragments too weakly. A star marks what is adsorbed. Each fragment is alone in its cell on a clean face, where a film that grows is crowded and rough. Energies are electronic, with no zero-point energy unless they say so. The slab is Mo72N36, with its lowest 72 atoms held, in a cell of 1.08 nm² by 25 Å, with a dipole correction. Its k-mesh is 2×2 shifted for structures and 3×3 shifted for energies, which are extrapolated from a Gaussian smearing of 0.2 eV. Each energy had a search for lower electronic states. rev-vdW-DF2's also tested for a magnet, and the other methods have spin only where it found one. Wavenumbers are with the slab held still, so by the reduced mass the stretch of a bond to one of its atoms is too low, by up to about half where that atom is much the lighter. Reactants and products are each at their lowest found, and apart, from runs that aren't among those timed here. Atoms count as bonded within 1.22 times the sum of their covalent radii plus 0.1 Å, and hollows of different stacking aren't told apart.", "search": "The learned potential PET-MAD began 18 scans and 40 guesses with the bonds half made, and refined the lowest, which it also tried at 24 other places. Another learned potential climbed from 32 copies of the lowest tops. DFT tried 2 of the lowest paths, and a lower one may exist. Moves between sites and conformers are taken to be faster than the step. One calculator jumped between all these structures, which is the likely cause of any warning on its trajectory's energy.", "known_errors": ["Against 15 barriers of small molecules on Ru, Rh, Ir and NiAl, derived from measurements (three are those of functionals that match molecular beams, one of them RPBE), the mean absolute error was 0.41 eV (46% of the mean size) in rev-vdW-DF2, 0.50 (55%) in r²SCAN+rVV10, 0.35 (39%) in optB88-vdW and 0.16 (18%) in RPBE. On average rev-vdW-DF2 put the 7 from the gas 0.56 eV (77%) too low, the 5 splittings on the surface 0.29 eV (31%) too low and the 3 recombinations 0.28 eV (22%) too high. In rev-vdW-DF2, 29 differences between them of over 0.2 eV (0.87 on average) were 58% off, and 86% had the right sign. So rev-vdW-DF2 missed our pass mark (0.2 eV and 25%, with differences under 50% off and 85% right in sign). RPBE met it. Trends between faces are barely tested. No measured case had a halogen, a precursor or a large ligand, or was on Mo or a silicide.", "A random 162 steps were searched again on PET-MAD alone, about three times as hard and from another seed. In rev-vdW-DF2 its top was over 0.1 eV lower (about 14% of a typical barrier) in 24, and that much higher in 11. Only 10 of the lower ones were converged saddles that lead to the products, and those were at most 0.5 eV lower.", "As a test of the program alone, VASP made r²SCAN+rVV10 single points on the same structures for 1099 steps of smaller fragments without spin. Its barriers differed from our DFT code's by a mean 0.004 eV (0.6% of their mean size), and by at most 0.03."], "outcome": "On the lowest proposed path DFT found no saddle, and its start relaxed straight to the products. The top is no stationary point: DFT relaxed it with its reacting coordinates held where PET-MAD's path was highest, and with springs on any other bond within the adsorbate that was about to part.", "top_above_the_reactants_eV": {"rev-vdW-DF2": -0.33, "r²SCAN+rVV10": -0.39, "optB88-vdW": -0.32, "RPBE": -0.27, "range": "0.12 eV, 37% of their mean size (0.07 eV without RPBE)"}, "reaction_energy_eV": {"rev-vdW-DF2": -0.31, "r²SCAN+rVV10": -0.37, "optB88-vdW": -0.32, "RPBE": -0.25, "range": "0.12 eV, 38% of their mean size (0.06 eV without RPBE)", "signs": "agree"}, "rates": {"about": "By transition-state theory, at kT/h over the highest in free energy of the top and the two sides, with no tunnelling, diffusion or count of equivalent paths. Where two fragments meet, a constant is per site, and is to be multiplied by both coverages. The adsorbate's atoms vibrate harmonically on a rigid slab, with imaginary modes and those under 50 cm⁻¹ raised to that, which understates the entropy of what is loosely bound.", "°C": [200, 300, 400], "forward": "In every method its free energy only falls, so it's at the theory's ceiling of kT/h, about 1e13 per s.", "backward": {"rev-vdW-DF2_zero_point_change_to_the_top_eV": -0.08, "rev-vdW-DF2_prefactor_over_the_top_at_300_°C_per_s": "3.7e+12", "log10_rate_constant_per_s": {"rev-vdW-DF2": [10.7, 11.4, 11.9], "r²SCAN+rVV10": [10.0, 10.8, 11.4], "optB88-vdW": [10.6, 11.3, 11.8], "RPBE": [11.3, 11.9, 12.3], "range": [1.3, 1.1, 0.9], "range_without_RPBE": [0.7, 0.6, 0.5]}}}, "in_rev-vdW-DF2": {"apart": {"H2O*": "O to 1 Mo", "O*": "O to 3 Mo", "OH*": "O to 2 Mo"}, "along_the_path": {"top": {"eV_against_the_top_on_the_structures_mesh": 0.0, "parting_O1–H3_Å": 1.14, "forming_H3–O4_Å": 1.29, "bonded": "O to 1 Mo; O to 2 Mo"}, "after": {"eV_against_the_top_on_the_structures_mesh": -0.25, "parting_O1–H3_Å": 1.74, "forming_H3–O4_Å": 1.0, "bonded": "O to 1 Mo; O to 2 Mo"}}, "at_the_top": {"bonds_to_the_slab_Å": {"O1–Mo(s)": [2.14], "O4–Mo(s)": [2.05, 2.06]}, "own_bonds_Å": {"O1–H2": 0.97, "O1–H3": 1.14}, "bader_charge_e": -1.08, "bader_charges_e": {"O1": -1.16, "H2": 0.55, "H3": 0.61, "O4": -1.09}, "work_function_eV": {"clean": 4.15, "with_it": 4.2}, "d_band_centre_of_the_bonded_atoms_when_clean_eV": -0.32, "largest_move_of_a_slab_atom_Å": 0.19, "wavenumbers_cm-1": "345i 163 227 257 423 472 530 737 886 1263 1587 3665", "structure_Å": "O1 0.00 0.00 1.84; H2 -0.68 -0.55 2.27; H3 0.96 -0.59 1.70; O4 2.07 -1.04 1.21; Mo(s) -0.37 0.40 -0.23; Mo(s) 2.62 0.28 -0.26; Mo(s) 2.53 -2.48 -0.19"}}, "notes": ["Another path has a saddle in rev-vdW-DF2, at +0.11 eV from this top.", "In rev-vdW-DF2, r²SCAN+rVV10, optB88-vdW, RPBE the top lies below the reactants or the products, so the barrier is only the rise to the higher of those."], "notes_on_the_results": {"doubts": ["The minimum just after the top lies 0.28 eV below the products apart, so the way back from there is that much higher."]}, "run_times": ["a search for a fragment's poses with the learned potential PET-MAD (111 atoms): 193 s on 16 vCPUs (Intel Xeon).", "a search for a step's saddles with the learned potential PET-MAD (112 atoms): 1,663 s on 16 vCPUs (Intel Xeon).", "rev-vdW-DF2 search for a saddle and its ends in our DFT code, with the learned potential PET-MAD choosing the steps, 2 runs (112 atoms): 460 to 1,285 s each on 16 vCPUs (Intel Xeon).", "rev-vdW-DF2 relaxation of a slab in our DFT code (108 atoms): 56 s on 16 vCPUs (AMD EPYC).", "rev-vdW-DF2 single point on a slab in our DFT code, with a search for lower electronic states, 3 runs (108 to 112 atoms): 35 to 473 s each on 16 vCPUs (AMD EPYC, Intel Xeon).", "r²SCAN+rVV10 single point on a slab in our DFT code, with a search for lower electronic states, 2 runs (108 to 112 atoms): 332 to 470 s each on 16 vCPUs (AMD EPYC, Intel Xeon).", "optB88-vdW single point on a slab in our DFT code, with a search for lower electronic states, 2 runs (108 to 112 atoms): 64 to 247 s each on 16 vCPUs (AMD EPYC, Intel Xeon).", "RPBE single point on a slab in our DFT code, with a search for lower electronic states, 2 runs (108 to 112 atoms): 180 to 257 s each on 16 vCPUs (Intel Xeon).", "searches for saddles and their ends with a learned potential, and not DFT (112 atoms): 29 s on one shared H100.", "rev-vdW-DF2 force constants of an adsorbate by finite differences in our DFT code (112 atoms): 726 s on 16 vCPUs (Intel Xeon)."]}